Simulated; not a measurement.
{"formula": "Na5US5", "space_group": "C2/m", "property": "orbital make-up of the electronic states", "method": {"name": "r²SCAN, with Löwdin's projections of the states", "program": "our DFT code", "known_error": "In our tests on 61 crystals, our DFT code and VASP agreed within 0.05 eV on a centre and 1 point on a share nine times in ten, but another choice of orbitals often changes a share by 10 to 60% of itself, and typically moves a centre by 0.1 eV, or by 0.3 for an early metal's d and 0.7 for a metal's p."}, "notes": ["Our DFT code projects the states on free atoms' orbitals, made orthogonal by Löwdin's method, and our own script averages over energy, so counts and shares are approximate.", "A shell's centre is the mean energy of the middle 80% of its filled states, over all its element's atoms, and its marks are the means around their 10% and 90% points. Its count includes its share of the bonds, so a formally empty shell has one too.", "Energies are from the valence-band top, and states are counted down to −12 eV, or −17 for U 6d and S 3p. A shell may have gaps between its marks, so its centre is a mean and needn't be a level. Weight in a distant band can pull a mark far out, and the centre too.", "In reality the 5f states of U are much changed by spin–orbit coupling and by correlation, which are left out, so their figures are only a rough guide.", "The shares of the highest filled and the lowest empty state are means over any states that are degenerate with them. Those within 0.3 eV can differ, since a flatter band nearby can outweigh that state.", "The rest of the states lies in shells that aren't named, such as most elements' outer s, or in no orbital, as between the atoms. Most metals' empty p shells aren't projected on, so their neighbours' counts and shares take in part of that weight.", "The d shell of U is wide enough to take in part of the neighbours' states, so its weight in the filled states can be too high.", "The remaining notes are on the crystal's structure and ground state.", "A partly filled 5f shell has several states in r²SCAN, and a calculation can end in one that is up to 0.1 eV per atom above the lowest, with another gap and another ranking of the magnetic orders.", "The ground state's moments on uranium are the spins alone, without the orbital moments that spin–orbit coupling brings. The real moments on uranium, and their order, may be quite different, or they may vanish.", "r²SCAN puts the filled 5f levels of uranium too high and the empty ones too low, so the real gap may be much wider than r²SCAN's.", "With spin–orbit coupling a gap in r²SCAN is usually too narrow, so it needn't be nearer the real one than the gap without.", "r²SCAN can choose the wrong magnetic order, or give one to a crystal that really has none."], "structure": {"cell": {"a": 13.132, "b": 5.465, "c": 7.865, "beta": 108.4}, "sites": [["Na", "2a", 0, 0, 0], ["Na", "4i", 0.3061, 0, 0.1747], ["Na", "4i", 0.3177, 0, 0.6403], ["U", "2c", 0, 0, 0.5], ["S", "2d", 0, 0.5, 0.5], ["S", "4i", 0.142, 0, 0.3324], ["S", "4i", 0.1525, 0, 0.8107]], "relaxed_in": "r²SCAN", "starting_structure": "a calculated one from the Open Quantum Materials Database"}, "values": {"filled_shells": {"U 6d": {"electrons_per_atom": 2.7, "centre_eV": null, "lower_mark_eV": null, "upper_mark_eV": -1.8}, "U 5f": {"electrons_per_atom": 2.8, "centre_eV": -0.81, "lower_mark_eV": -1.9, "upper_mark_eV": 0.0}, "S 3p": {"electrons_per_atom": 4.9, "centre_eV": -1.65, "lower_mark_eV": -2.8, "upper_mark_eV": -0.6}}, "shares_within_0.3_eV_of_the_valence_band_top_percent": {"U 5f": 99}, "shares_within_0.3_eV_of_the_conduction_band_bottom_percent": {"U 5f": 79, "S 3p": 16, "U 6d": 1, "the rest": 5}, "shares_of_the_highest_filled_state_percent": {"U 5f": 100}, "shares_of_the_lowest_empty_state_percent": {"U 5f": 81, "S 3p": 12, "U 6d": 2, "the rest": 5}}, "ground_state": {"method": "r²SCAN", "program": "our DFT code", "energy_above_hull_meV_per_atom": 11, "magnetic_order": "antiferromagnetic"}, "notes_on_the_results": {"notes": ["Part of U 6d lies far down, among the s bands, which pull its lower mark down to −11.5 eV, and can pull its centre too, which comes out at −4.10 eV, so neither is given as a value."]}, "run_times": {"this_property": ["Our DFT code, r²SCAN single point with density of states (22 atoms, 48 k-points, 441-point k-mesh for the density of states, spin-polarised): 2.7 min on 16 vCPUs (AMD EPYC)."]}}